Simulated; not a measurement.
{"formula": "Ti2MnPt", "space_group": "P4/mmm", "property": "electron–phonon coupling and superconductivity", "method": {"name": "Harmonic phonons and their coupling to the electrons by linear response in PBEsol, with spin–orbit coupling, and then the isotropic Eliashberg equations, with an assumed μ* of 0.13, the conventional value (arXiv:cond-mat/9604124), which we take at the phonons' root mean square energy", "program": "dft", "known_error": "In our tests on 11 heavy superconductors it gave 0.4 to 3.4 times the measured transition temperatures, and typically 0.8 times."}, "notes": ["The mesh of phonons stands for a supercell 12 Å wide. The electrons' smearing of 0.4 eV, with which the phonons were calculated, can hide a weak charge-density wave. For the sums over the Fermi surface, the phonons and their coupling were interpolated onto a much denser mesh.", "Our own script gets the gap at 0 K, which is Δ and not 2Δ, from the isotropic transition by Mitrović's fit, the coherence length from that gap, and the penetration depth from λ and the plasma energy, as means over directions for a crystal without defects.", "It's in PBEsol since we don't run r²SCAN's linear response with spin–orbit coupling."], "caution": "Some of these results are doubtful; see the notes after them.", "structure": {"cell": {"a": 3.076, "c": 6.031}, "sites": [["Ti", "2g", 0, 0, 0.232], ["Mn", "1c", 0.5, 0.5, 0], ["Pt", "1d", 0.5, 0.5, 0.5]], "relaxed_in": "r²SCAN", "starting_structure": "a calculated one from the Open Quantum Materials Database"}, "values": {"electron_phonon_coupling_lambda": 0.52, "lambda_by_the_element_that_moves": {"Ti": 0.16, "Mn": 0.07, "Pt": 0.28}, "three_lowest_branches_share_of_lambda_percent": 59, "most_strongly_coupled_share_of_the_zone_that_gives_half_of_lambda_percent": 43, "superconducting_temperature_K": 1.2, "superconducting_temperature_at_other_mu_star_K": {"0.10": 2.0, "0.16": 0.66}, "superconducting_temperature_anisotropic_K": 1.3, "superconducting_temperature_by_mcmillans_formula_K": 1.5, "superconducting_temperature_by_allen_and_dynes_formula_K": 1.5, "superconducting_gap_meV": 0.18, "gap_spread_percent": 53, "london_penetration_depth_nm": 58, "coherence_length_nm": 280, "sommerfeld_coefficient_with_phonon_enhancement_mJ_per_K2_per_mol_of_formula_units": 9.5, "states_of_both_spins_at_fermi_level_per_eV_per_atom": 0.66, "plasma_energy_eV": 4.2, "root_mean_square_fermi_speed_1e6_m_per_s": 0.38, "coupling_weighted_logarithmic_mean_phonon_energy_meV": 14, "coupling_weighted_root_mean_square_phonon_energy_meV": 20, "lambda_times_mean_square_phonon_energy_meV2": 220, "phonon_energy_below_which_half_of_lambda_lies_meV": 10, "highest_phonon_energy_meV": 43}, "ground_state": {"method": "r²SCAN", "program": "dft", "energy_above_hull_meV_per_atom": 21, "magnetic_order": "none"}, "notes_on_the_results": {"notes": ["The values aren't for the structure given, but for the one to which it relaxes again in PBEsol without spin–orbit coupling, where its volume is 2.2% smaller.", "The anisotropic transition temperature is from equations that let the gap vary over the Fermi surface, and follow the density of states away from the Fermi level. At a quarter of that temperature, the middle 90% of the states at the Fermi level have gaps of 0.12 to 0.23 meV, a spread of 53% of their mean.", "With an eighth of the points on the mesh for the Fermi surface, λ comes out within 1%, and the transition within 0.1 K. The full mesh's density of states is within 3% of the converged one. The phonons' own mesh wasn't refined.", "The remaining notes are on the crystal's structure and ground state.", "Learned potentials relaxed some other structures of this formula and put them higher, and DFT didn't calculate them, so one may still be lower."]}, "run_times": {"this_property": ["PBEsol single point (4 atoms, 144 k-points): 5 s on 4 vCPUs (Intel Xeon).", "PBEsol relaxation, 2 runs (4 atoms, 7 steps): 13 s (648 k-points) and 49 s (3,872 k-points) on 4 vCPUs (Intel Xeon).", "PBEsol+SOC DFPT electron–phonon coupling with its ground state, Boltzmann resistivity and Eliashberg equations (4 atoms, 864 k-points, 32-point q-mesh, 10,976-point fine k- and q-mesh): 24 min on 60 vCPUs (Intel Xeon).", "Together these used 24 vCPU-hours."]}}